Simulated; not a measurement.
{"formula": "NaPb2AcSe4", "space_group": "I4/mmm", "property": "lattice thermal conductivity", "of": {"temperature_K": 600}, "method": {"name": "the phonons' Boltzmann equation with three-phonon, four-phonon and isotope scattering, and wave-like tunnelling between branches, on forces from r²SCAN+rVV10", "program": "The DFT code, phono3py 4.13 and FourPhonon 1.3, with our own scripts for the force constants", "known_error": "In our tests near 300 K, some in PBEsol, crystals that were too anharmonic for this method or had imaginary modes came out at 0.3 to 4 times the measured value."}, "notes": ["The crystal is taken as perfectly ordered, and any mixing of its elements on one kind of site, as in a solid solution, would usually lower the conductivity, and greatly if their masses differ widely.", "An element's sites are numbered in the order in which the structure lists them.", "Ac is taken as one isotope, and the defects that radioactive decay leaves in a real crystal, which lower its conductivity, are left out.", "Wavevectors q are in the reciprocal axes of the conventional cell.", "The vibrations are calculated without spin–orbit coupling, which can shift them with such heavy atoms.", "The remaining notes are on the crystal's structure and ground state.", "The ground state's two gaps alone don't show whether spin–orbit coupling has inverted the bands.", "Without spin–orbit coupling, the gap in r²SCAN+rVV10 of a compound of Pb, Bi or Po can be far wider than the real one, as it is in PbTe and Bi₂Te₃.", "With spin–orbit coupling a gap in r²SCAN+rVV10 is usually too narrow, unless the bands are inverted, so it needn't be nearer the real one than the gap without."], "caution": "Some of these results are doubtful; see the notes after them.", "structure": {"cell": {"a": 6.166, "c": 12.335}, "sites": [["Na", "2a", 0, 0, 0], ["Pb", "4d", 0, 0.5, 0.25], ["Ac", "2b", 0, 0, 0.5], ["Se", "4c", 0, 0.5, 0], ["Se", "4e", 0, 0, 0.2486]], "relaxed_in": "r²SCAN+rVV10", "starting_structure": "a calculated one from the Alexandria database"}, "values": {"conductivity_W_per_m_K": null}, "ground_state": {"method": "r²SCAN+rVV10", "program": "dft", "energy_above_hull_meV_per_atom": 0, "magnetic_order": "none"}, "notes_on_the_results": {"notes": ["The conductivity isn't settled, since in displacements as large as thermal motion's at 600 K the cubic forces are 33.0% of the harmonic ones, and we trust force constants of the lattice at rest only up to 30%. The fitted force constants give no imaginary phonon.", "Its phonons' widths are on average 23.7% of their frequencies, counting none as over 100%, where we trust this perturbation theory only up to 8%. Without four-phonon scattering, whose calculated rates are unsure once they are so high, the mean width would be 12.8%. The solution itself came to 0.58 W/(m K), as a mean over directions. That and the figures below may be far off, and count as no values. In our tests, crystals that were too anharmonic mostly came out at 0.4 to 0.9 times their measured conductivities, but CuI at 4 times. The force constants were fitted to the forces in 90 randomly displaced supercells, with Born charges found by perturbation theory with r²SCAN.", "By direction, the solution came to 0.60 W/(m K) in the plane of a and b, and 0.56 along c.", "The heat capacity is 1.41 MJ/(m³ K). In displacements as large as classical thermal motion's, the cubic forces are 33% of the harmonic ones. The strongest bonds set that figure, which says little of a loosely held atom. Over all the modes, most of which carry little heat, the phonons' widths are on average 23.7% of their frequencies, and would be 12.8% without four-phonon scattering. Four-phonon collisions make 30% of the scattering of those that carry the heat.", "Half of the heat is carried by phonons below 34 cm⁻¹, and nine tenths below 96, in a spectrum that reaches 189. Half is carried by free paths of over 2.5 nm, in modes that hold 2.2% of the heat capacity. Half is carried by phonons that are faster than 1.4 km/s, and half by those that live longer than 1.4 ps. These medians follow whichever modes still carry the heat, so more scattering can raise them.", "By frequency, in steps of 20 cm⁻¹ from zero, the shares of the heat are 30, 26, 9, 14, 14 and 3%, with 4% above 120. By branch, counted from the lowest at each wavevector, the first 6 carry 34, 15, 7, 2, 1 and 3%, and the other 18 together 37%.", "These are the 8 modes with the largest shares of the heat on this mesh of 1,210 wavevectors, each with its number of equivalent wavevectors, its frequency, speed and lifetime, and their joint share: branch 1 at q = (1/11, 0, 0), ×4, 7 cm⁻¹, 1.4 km/s, 98 ps, 5.2%; branch 1 at q = (1/11, 0, 1/5), ×8, 11 cm⁻¹, 1.4 km/s, 50 ps, 5.2%; branch 2 at q = (1/11, 0, 0), ×4, 8 cm⁻¹, 1.5 km/s, 50 ps, 2.9%; branch 2 at q = (0, 0, 1/5), ×2, 8 cm⁻¹, 1.4 km/s, 92 ps, 2.7%; branch 1 at q = (0, 0, 1/5), ×2, 8 cm⁻¹, 1.4 km/s, 92 ps, 2.7%; branch 1 at q = (1/11, 1/11, 0), ×4, 10 cm⁻¹, 1.4 km/s, 48 ps, 2.1%; branch 1 at q = (1/11, 0, 2/5), ×8, 17 cm⁻¹, 1.3 km/s, 24 ps, 1.6%; branch 1 at q = (2/11, 0, 1/5), ×8, 16 cm⁻¹, 1.3 km/s, 23 ps, 1.6%. The modes nearest Γ also stand for the longer waves that the mesh misses, so their shares, and those of the lowest frequencies, depend on the mesh. The four-phonon rates are sampled at random, so the lifetime and share of a mode that is scattered mostly that way can be far off.", "It would be 38% higher without four-phonon scattering, the same with one isotope of each element, and 3% lower by relaxation times, which treat every collision as resisting the flow. Tunnelling between modes gives 34% of it, or 0.20 W/(m K), which is left out of the shares of the heat above. Our own correction for the longest sound waves, which phono3py's mesh samples poorly, gives 7% of the conductivity. In grains of 100 nm, whose walls scatter every phonon, it is 0.52 W/(m K), or 90% as much. That includes 0.20 W/(m K) of tunnelling, which was calculated again with the walls' scattering added to the modes' widths. Of the heat in those grains, tunnelling aside, half is carried below 45 cm⁻¹ and nine tenths below 98, and the lowest three branches carry 49%. With tunnelling, the conductivity within such a grain is 0.54 W/(m K) along a, 0.54 along b and 0.49 along c. Tunnelling isn't calculated again for the mean values without four-phonon scattering and with one isotope of each element, but is held at 0.20 W/(m K).", "By the fitted force constants, the lowest optical mode at Γ is 38 cm⁻¹, moving the atoms mostly perpendicular to c, with 57% of its kinetic energy on Pb, 24% on Ac and 18% on Se (10% on Se1); and the lowest mode of the waves that double the cell, at the zone-boundary point q = (0, 0, 1), is 30 cm⁻¹, moving the atoms mostly perpendicular to c, with 47% of its kinetic energy on Ac, 32% on Pb and 19% on Se (18% on Se1). Under 40 cm⁻¹ the fit can be off by tens of cm⁻¹, and can hide a weak instability. A mode can be low because its atoms are heavy, so these shares needn't show which atom is held most loosely.", "At 600 K its phonons are strongly damped. Heat then also shifts their frequencies, which is left out, and can change the value by a third or more.", "A separate calculation of its harmonic spectrum, by frozen waves, found no imaginary mode at its own wavevectors."]}, "run_times": {"this_property": ["Drawing of randomly displaced supercells: 1 s on 4 vCPUs (AMD EPYC).", "r²SCAN+rVV10 single point, 94 runs: from 40 s (24 atoms, 24 k-points) to 7.3 min (40 atoms, 16 k-points) on 16 vCPUs (Intel Xeon), summing to 3.1 h.", "r²SCAN DFPT permittivity and Born charges with their ground state (8 atoms, 5×5×5 k-mesh, 10×10×10 k-mesh for the field's response in a reduced basis): 5.5 min on 16 vCPUs (Intel Xeon).", "phono3py and FourPhonon, phonon Boltzmann transport with three-phonon scattering and randomly sampled four-phonon processes, after a fit of force constants to given forces (8 atoms, 1,210 three-phonon q-points): 2.1 min on 16 vCPUs (AMD EPYC).", "Together these used 51 vCPU-hours."]}}